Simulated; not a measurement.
{"layers_of": "PF3", "formula": "PF3", "series": "Only the coverage changes.", "face": "NiSi₂(111)", "about": "Part of a network of reactions for the thermal atomic layer deposition of NiSi2 on itself. The slab was cut from the crystal at rev-vdW-DF2's lattice (a = 5.437 Å), and is 10.9 Å thick, with its lowest 50% of atoms held and Si outermost. In rev-vdW-DF2 it had the lowest surface energy of 18 endings of 9 low-index faces that aren't polar, each in its smallest cell, at chemical potentials midway between those of the film's equilibria with its two neighbouring solids. In rev-vdW-DF2's tests of this slab with Cl, CO and an adatom, a finer k-mesh than the energies' moved an energy of adsorption by up to 0.02 eV (2.5%), a wider cell (where the site was the same) by 0.009 eV (1.1%), and more held layers by 0.01 eV (1.2%), where the percentages are of those energies' mean size.", "method": "Plane-wave PAW DFT in our DFT code. rev-vdW-DF2 made the structures and vibrations, from starts that learned potentials proposed, and r²SCAN+rVV10, optB88-vdW and RPBE are single points on those structures. optB88-vdW is close kin to rev-vdW-DF2, so their agreement shows little. RPBE has no dispersion, so it binds large fragments too weakly, to the slab and to each other. A star marks what is adsorbed. Energies are electronic, with no zero-point energy unless they say so. PET-MAD ran with D3 dispersion. The slab is Ni36Si72, with its lowest 54 atoms held, in a cell of 1.15 nm² by 27.5 Å, with a dipole correction. Its k-mesh is 2×2 shifted for structures and 3×3 shifted for energies, which are extrapolated from a Gaussian smearing of 0.2 eV. Each energy had a search for lower electronic states. rev-vdW-DF2's also tested for a magnet, and the other methods have spin only where it found one. Each layer is the lowest that was found with every copy whole and touching the slab, and with no atom of the slab over about 1.8 Å from its site. It has to repeat with the cell, so an order that doesn't fit is missed. Copies may not come within bonding distance, of about 1.25 single bonds, except by metal, Si or B atoms, or as bare P. Nothing here tests a layer against breaking up, or against a compound of the film.", "known_errors": ["Against 9 binding energies of H, O and small molecules on Ru, Rh and Ir, derived from measurements, the mean absolute error was 0.33 eV (29% of the mean size) in rev-vdW-DF2, 0.49 (43%) in r²SCAN+rVV10, 0.33 (29%) in optB88-vdW and 0.29 (25%) in RPBE. In rev-vdW-DF2, all of them were too strong. RPBE's error is mostly that of NH₃ and two alkanes, which it binds too weakly or not at all. In rev-vdW-DF2, 7 differences between them of over 0.2 eV (0.61 on average) were 25% off, and 100% had the right sign. So rev-vdW-DF2 missed our pass mark (0.2 eV and 25%, with differences under 50% off and 85% right in sign). Trends between faces are barely tested. No measured case had a halogen, a precursor or a large ligand, or was on Mo or a compound.", "Against the 7 densest layers seen in vacuum on Ru and Rh, the mean absolute error was 0.10 of a layer (17% of the mean size) in rev-vdW-DF2, 0.14 (23%) in r²SCAN+rVV10, 0.10 (17%) in optB88-vdW and 0.08 (14%) in RPBE. Ours end where one more molecule binds by under 30 kT, partly at assumed temperatures, and Cl's and Br's were 56% and 31% too dense in rev-vdW-DF2, though slow sticking may limit the measured ones. Against 2 measured falls of binding with coverage on Ru, the mean absolute error was 0.18 eV (41% of the mean size) in rev-vdW-DF2, 0.15 (34%) in r²SCAN+rVV10, 0.18 (40%) in optB88-vdW and 0.07 (16%) in RPBE. So rev-vdW-DF2 met our pass mark (20% in the layers, and 0.2 eV and 50% in the falls). No measured case was of a large ligand, or on Mo or a compound.", "For 42 random fragments and faces, a search twice as long from another seed differed by 0.010 eV a copy on average over 216 counts (4% of their mean change with coverage), and 0.24 at worst, where no atom of the slab had moved by over 0.8 Å. Where one had, it was 0.037 eV a copy on average over 69 counts (11% of their mean change with coverage), and 0.23 at worst.", "In 54 random cases with no spin in the narrower cells, VASP's r²SCAN+rVV10 gave the changes in a copy's mean energy with coverage within 0.011 eV of this program's on average (2.4% of their mean size), and 0.05 eV at worst."], "search": "At each count the learned potential PET-MAD began 80 to 96 relaxations, of ordered and random arrangements and of changes to the lowest. Another learned potential also ranked the lowest, with short anneals. DFT relaxed up to 4 of each count, and a lower one may exist.", "reaction": "PF3(g) → PF3*", "how_to_read": "A further copy's energy is the mean for those added since the row before. Structures have z from the clean slab's highest atom. Only the last listed copy vibrates, with everything else still, and it needn't be a typical one.", "clean_face_in_rev-vdW-DF2": {"sides_Å": [[11.53, 0.0], [-5.77, 9.99]], "repeats_of_its_smallest_cell": 9, "work_function_eV": 4.74, "highest_atoms_Å": "Si 0.06 2.19 -1.44; Si -1.87 5.52 -1.44; Si -3.79 8.85 -1.44; Si 3.90 2.19 -1.44; Si 1.98 5.52 -1.44; Si 0.06 8.85 -1.44; Si 7.75 2.19 -1.44; Si 5.82 5.52 -1.44; Si 3.90 8.85 -1.44; Ni 1.98 1.08 -0.72; Ni 0.06 4.41 -0.73; Ni -1.87 7.74 -0.72; Ni 5.82 1.08 -0.72; Ni 3.90 4.41 -0.72; Ni 1.98 7.74 -0.72; Ni 9.67 1.08 -0.72; Ni 7.75 4.41 -0.72; Ni 5.82 7.74 -0.72; Si 5.82 9.96 0.00; Si 9.67 3.30 0.00; Si 7.75 6.63 0.00; Si -1.87 9.96 0.00; Si 1.98 3.30 0.00; Si 0.06 6.63 0.00; Si 1.98 9.96 0.00; Si 5.82 3.30 0.00; Si 3.90 6.63 0.00"}, "layers": [{"copies": 1, "per_nm²": 0.9, "each_further_copy_eV": {"rev-vdW-DF2": -0.01, "r²SCAN+rVV10": -0.24, "optB88-vdW": -0.03, "RPBE": 0.41, "range": "0.65 eV, 377% of their mean size (0.23 eV without RPBE)", "signs": "differ, but only by RPBE's"}, "in_rev-vdW-DF2": {"copies_by_their_bonds": {"P to 1 Si": 1}, "bonds_to_the_slab_Å": {"P–Si": "2.36"}, "mean_bader_charge_e": -0.12, "work_function_eV": 4.49, "largest_move_of_a_slab_atom_Å": 0.09, "the_last_copy's_wavenumbers_cm-1": "24 25 35 72 112 113 319 320 450 811 854 855", "structure_Å": "F 9.66 11.35 3.00; P 9.66 9.96 2.27; F 8.47 9.26 3.01; F 10.87 9.27 3.00"}}, {"copies": 2, "per_nm²": 1.7, "each_further_copy_eV": {"rev-vdW-DF2": -0.1, "r²SCAN+rVV10": -0.35, "optB88-vdW": -0.13, "RPBE": 0.34, "range": "0.69 eV, 300% of their mean size (0.25 eV without RPBE)", "signs": "differ, but only by RPBE's"}, "mean_of_all_copies_eV": {"rev-vdW-DF2": -0.06, "r²SCAN+rVV10": -0.29, "optB88-vdW": -0.08, "RPBE": 0.38}, "in_rev-vdW-DF2": {"copies_by_their_bonds": {"P to 1 Si": 2}, "bonds_to_the_slab_Å": {"P–Si": "2.34 to 2.35"}, "to_the_nearest_other_copy_Å": "4.72", "mean_bader_charge_e": -0.14, "work_function_eV": 4.33, "largest_move_of_a_slab_atom_Å": 0.09, "the_last_copy's_wavenumbers_cm-1": "23 24 36 80 119 119 320 321 451 807 850 850", "structure_Å": "F -4.53 9.27 2.99; P -5.73 9.96 2.25; F -6.93 9.27 2.98; F -5.73 11.35 2.98; F -1.15 5.94 3.00; P 0.05 6.63 2.27; F 1.25 5.94 3.01; F 0.05 8.02 3.00"}}, {"copies": 3, "per_nm²": 2.6, "each_further_copy_eV": {"rev-vdW-DF2": -0.15, "r²SCAN+rVV10": -0.38, "optB88-vdW": -0.19, "RPBE": 0.31, "range": "0.69 eV, 268% of their mean size (0.23 eV without RPBE)", "signs": "differ, but only by RPBE's"}, "mean_of_all_copies_eV": {"rev-vdW-DF2": -0.09, "r²SCAN+rVV10": -0.32, "optB88-vdW": -0.12, "RPBE": 0.35}, "in_rev-vdW-DF2": {"copies_by_their_bonds": {"P to 1 Si": 3}, "bonds_to_the_slab_Å": {"P–Si": "2.34"}, "to_the_nearest_other_copy_Å": "4.72", "mean_bader_charge_e": -0.15, "work_function_eV": 4.23, "largest_move_of_a_slab_atom_Å": 0.08, "the_last_copy's_wavenumbers_cm-1": "24 24 36 82 119 120 319 320 450 802 846 846", "structure_Å": "F -4.52 9.27 3.00; P -5.72 9.96 2.26; F -6.92 9.27 3.00; F -5.72 11.35 3.00; F -1.16 5.95 3.00; P 0.04 6.64 2.26; F 0.04 8.03 3.00; F 1.24 5.95 3.01; F 5.81 4.69 3.00; P 5.81 3.30 2.26; F 7.01 2.61 3.01; F 4.61 2.61 3.00"}}], "denser_layers": "With 4 copies DFT's relaxations left no such layer: a copy rose out of contact with the slab (7 starts). So the last row is where the search ended, and a real layer may saturate before or after it.", "lower_structures": ["In rev-vdW-DF2, with 1 in the cell, a start in which a copy rose out of contact with the slab ended 0.26 eV a cell lower, so that layer is at best metastable."], "whether_the_methods_agree_on_further_copies": {"margin_eV": 0.05, "on_each_member's_sign": {"agree": 0, "disagree": 3}, "on_each_pair's_order": {"agree": 2, "disagree": 0, "too_close_to_tell": 1}}, "at_equilibrium": {"about": "Which of these counts, or none, has the lowest free energy under 10 Pa of PF3 as an ideal gas. Every copy is given the last one's harmonic vibrations, or the nearest row's where that copy isn't bound as most are, with modes under 50 cm⁻¹ raised to that. The entropy of their arrangement is left out, so it's rough, and it says nothing of how fast the layer forms, or of whether it reacts instead.", "°C": [200, 300, 400], "copies": {"rev-vdW-DF2": [0, 0, 0], "r²SCAN+rVV10": [0, 0, 0], "optB88-vdW": [0, 0, 0], "RPBE": [0, 0, 0]}}, "run_times": ["a search for a fragment's layers with the learned potential PET-MAD (144 atoms): 3,262 s on 16 vCPUs (AMD EPYC).", "anneals by molecular dynamics, and relaxations with a learned potential, and not DFT, 6 runs (112 to 132 atoms): 98 to 142 s each on one shared H100.", "relaxations with a learned potential, and not DFT, 6 runs (112 to 132 atoms): 1 to 2 s each on one shared H100.", "rev-vdW-DF2 relaxation of a slab in our DFT code, 29 runs (108 to 132 atoms): 33 to 952 s each on 16 vCPUs (AMD EPYC, Intel Xeon).", "rev-vdW-DF2 single point on a slab in our DFT code, with a search for lower electronic states, 5 runs (108 to 120 atoms): 26 to 565 s each on 16 vCPUs (AMD EPYC).", "r²SCAN+rVV10 single point on a slab in our DFT code, with a search for lower electronic states, 4 runs (108 to 120 atoms): 128 to 626 s each on 16 vCPUs (AMD EPYC, Intel Xeon).", "optB88-vdW single point on a slab in our DFT code, with a search for lower electronic states, 4 runs (108 to 120 atoms): 47 to 95 s each on 16 vCPUs (AMD EPYC).", "RPBE single point on a slab in our DFT code, with a search for lower electronic states, 4 runs (108 to 120 atoms): 45 to 62 s each on 16 vCPUs (AMD EPYC).", "rev-vdW-DF2 force constants of an adsorbate by finite differences in our DFT code, 3 runs (112 to 120 atoms): 445 to 625 s each on 16 vCPUs (AMD EPYC)."]}